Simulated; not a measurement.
{"formula": "C12H22O4Pb", "space_group": "P-1", "property": "electric field gradients and quadrupole couplings", "method": {"name": "r²SCAN+rVV10", "program": "dft", "known_error": "In our tests on 74 crystals, 83 quadrupole couplings of various elements lay typically 10% from the measured ones, and within 25% four times in five, though small ones can be far off."}, "notes": ["The gradients are for atoms at rest. Vzz is the tensor's principal value of largest size. A coupling is the size of eQVzz/h, for the isotope's tabulated quadrupole moment Q (Stone, IAEA, INDC(NDS)-0833, 2021). A site's number counts its element's sites in the structure's order.", "Spin–orbit coupling is left out, which can move the gradients at and beside Pb. In our tests it moved some heavy elements' by next to nothing, and Bi's in Bi₂Se₃ by over half.", "We haven't compared a gradient at Pb with measurement, so the known error doesn't cover it.", "Our tests had no ²H. Where water or a CH₃, NH₃ or NH₄ group turns, a measured coupling is an average, and can be far smaller.", "The remaining notes are on the crystal's structure and ground state.", "The gap in r²SCAN+rVV10 is typically 20 to 30% too narrow, by our tests.", "With spin–orbit coupling a gap in r²SCAN+rVV10 is usually too narrow, so it needn't be nearer the real one than the gap without."], "caution": "Some of these results are doubtful; see the notes after them.", "values": {"sites": {"Pb": {"Vzz_1e21_V_per_m2": -24.8, "asymmetry": 0.46}, "H1": {"Vzz_1e21_V_per_m2": 2.74, "asymmetry": 0.02, "isotope": "2H", "quadrupole_coupling_size_MHz": 0.19, "highest_NQR_line_MHz": 0.143}, "H2": {"Vzz_1e21_V_per_m2": 2.83, "asymmetry": 0.02, "isotope": "2H", "quadrupole_coupling_size_MHz": 0.195, "highest_NQR_line_MHz": 0.148}, "H3": {"Vzz_1e21_V_per_m2": 2.72, "asymmetry": 0.02, "isotope": "2H", "quadrupole_coupling_size_MHz": 0.188, "highest_NQR_line_MHz": 0.142}, "H4": {"Vzz_1e21_V_per_m2": 2.72, "asymmetry": 0.04, "isotope": "2H", "quadrupole_coupling_size_MHz": 0.188, "highest_NQR_line_MHz": 0.143}, "H5": {"Vzz_1e21_V_per_m2": 2.74, "asymmetry": 0.02, "isotope": "2H", "quadrupole_coupling_size_MHz": 0.19, "highest_NQR_line_MHz": 0.143}, "H6": {"Vzz_1e21_V_per_m2": 2.79, "asymmetry": 0.03, "isotope": "2H", "quadrupole_coupling_size_MHz": 0.193, "highest_NQR_line_MHz": 0.146}, "H7": {"Vzz_1e21_V_per_m2": 2.73, "asymmetry": 0.02, "isotope": "2H", "quadrupole_coupling_size_MHz": 0.189, "highest_NQR_line_MHz": 0.143}, "H8": {"Vzz_1e21_V_per_m2": 2.72, "asymmetry": 0.03, "isotope": "2H", "quadrupole_coupling_size_MHz": 0.188, "highest_NQR_line_MHz": 0.142}, "H9": {"Vzz_1e21_V_per_m2": 2.72, "asymmetry": 0.02, "isotope": "2H", "quadrupole_coupling_size_MHz": 0.188, "highest_NQR_line_MHz": 0.142}, "H10": {"Vzz_1e21_V_per_m2": 2.75, "asymmetry": 0.04, "isotope": "2H", "quadrupole_coupling_size_MHz": 0.19, "highest_NQR_line_MHz": 0.145}, "H11": {"Vzz_1e21_V_per_m2": 2.71, "asymmetry": 0.02, "isotope": "2H", "quadrupole_coupling_size_MHz": 0.187, "highest_NQR_line_MHz": 0.141}, "H12": {"Vzz_1e21_V_per_m2": 2.79, "asymmetry": 0.03, "isotope": "2H", "quadrupole_coupling_size_MHz": 0.193, "highest_NQR_line_MHz": 0.146}, "H13": {"Vzz_1e21_V_per_m2": 2.73, "asymmetry": 0.02, "isotope": "2H", "quadrupole_coupling_size_MHz": 0.189, "highest_NQR_line_MHz": 0.143}, "H14": {"Vzz_1e21_V_per_m2": 2.79, "asymmetry": 0.03, "isotope": "2H", "quadrupole_coupling_size_MHz": 0.193, "highest_NQR_line_MHz": 0.146}, "H15": {"Vzz_1e21_V_per_m2": 2.71, "asymmetry": 0.02, "isotope": "2H", "quadrupole_coupling_size_MHz": 0.187, "highest_NQR_line_MHz": 0.141}, "H16": {"Vzz_1e21_V_per_m2": 2.7, "asymmetry": 0.03, "isotope": "2H", "quadrupole_coupling_size_MHz": 0.187, "highest_NQR_line_MHz": 0.141}, "H17": {"Vzz_1e21_V_per_m2": 2.64, "asymmetry": 0.03, "isotope": "2H", "quadrupole_coupling_size_MHz": 0.182, "highest_NQR_line_MHz": 0.138}, "H18": {"Vzz_1e21_V_per_m2": 2.68, "asymmetry": 0.02, "isotope": "2H", "quadrupole_coupling_size_MHz": 0.185, "highest_NQR_line_MHz": 0.14}, "H19": {"Vzz_1e21_V_per_m2": 2.82, "asymmetry": 0.02, "isotope": "2H", "quadrupole_coupling_size_MHz": 0.195, "highest_NQR_line_MHz": 0.147}, "H20": {"Vzz_1e21_V_per_m2": 2.81, "asymmetry": 0.03, "isotope": "2H", "quadrupole_coupling_size_MHz": 0.194, "highest_NQR_line_MHz": 0.147}, "H21": {"Vzz_1e21_V_per_m2": 2.76, "asymmetry": 0.04, "isotope": "2H", "quadrupole_coupling_size_MHz": 0.191, "highest_NQR_line_MHz": 0.145}, "H22": {"Vzz_1e21_V_per_m2": 2.73, "asymmetry": 0.03, "isotope": "2H", "quadrupole_coupling_size_MHz": 0.188, "highest_NQR_line_MHz": 0.143}, "C1": {"Vzz_1e21_V_per_m2": -0.38, "asymmetry": 0.6}, "C2": {"Vzz_1e21_V_per_m2": -0.44, "asymmetry": 0.87}, "C3": {"Vzz_1e21_V_per_m2": 4.19, "asymmetry": 0.44}, "C4": {"Vzz_1e21_V_per_m2": 0.39, "asymmetry": 0.4}, "C5": {"Vzz_1e21_V_per_m2": -0.27, "asymmetry": 0.09}, "C6": {"Vzz_1e21_V_per_m2": -0.78, "asymmetry": 0.93}, "C7": {"Vzz_1e21_V_per_m2": 4.13, "asymmetry": 0.47}, "C8": {"Vzz_1e21_V_per_m2": 0.82, "asymmetry": 0.78}, "C9": {"Vzz_1e21_V_per_m2": -0.41, "asymmetry": 0.64}, "C10": {"Vzz_1e21_V_per_m2": -0.78, "asymmetry": 0.51}, "C11": {"Vzz_1e21_V_per_m2": 0.38, "asymmetry": 0.16}, "C12": {"Vzz_1e21_V_per_m2": -0.33, "asymmetry": 0.22}, "O1": {"Vzz_1e21_V_per_m2": -12.7, "asymmetry": 0.55, "Vzz_axis": "at 89° to its shortest bond (to C)", "isotope": "17O", "quadrupole_coupling_size_MHz": 7.85, "highest_NQR_line_MHz": 2.23}, "O2": {"Vzz_1e21_V_per_m2": -10.4, "asymmetry": 0.66, "Vzz_axis": "at 83° to its shortest bond (to C)", "isotope": "17O", "quadrupole_coupling_size_MHz": 6.43, "highest_NQR_line_MHz": 1.8}, "O3": {"Vzz_1e21_V_per_m2": -11.3, "asymmetry": 0.75, "Vzz_axis": "at 90° to its shortest bond (to C)", "isotope": "17O", "quadrupole_coupling_size_MHz": 6.97, "highest_NQR_line_MHz": 1.92}, "O4": {"Vzz_1e21_V_per_m2": -10.0, "asymmetry": 0.93, "Vzz_axis": "at 86° to its shortest bond (to C)", "isotope": "17O", "quadrupole_coupling_size_MHz": 6.21, "highest_NQR_line_MHz": 1.66}}}, "structure": {"cell": {"a": 4.591, "b": 7.131, "c": 20.38, "alpha": 93.45, "beta": 85.18, "gamma": 90.31}, "sites": [["Pb", "2i", 0.2206, 0.2479, 0.4647], ["H", "2i", 0.0497, 0.0633, 0.2256], ["H", "2i", 0.031, 0.1933, 0.9926], ["H", "2i", 0.1108, 0.0496, 0.099], ["H", "2i", 0.1269, 0.8091, 0.301], ["H", "2i", 0.1872, 0.2919, 0.2261], ["H", "2i", 0.1868, 0.6291, 0.9638], ["H", "2i", 0.1576, 0.7794, 0.1744], ["H", "2i", 0.2302, 0.6105, 0.8371], ["H", "2i", 0.2342, 0.2825, 0.0999], ["H", "2i", 0.2808, 0.5884, 0.7123], ["H", "2i", 0.2474, 0.5744, 0.2993], ["H", "2i", 0.2422, 0.3463, 0.8908], ["H", "2i", 0.2936, 0.5507, 0.1742], ["H", "2i", 0.3074, 0.8645, 0.9659], ["H", "2i", 0.3613, 0.8411, 0.8387], ["H", "2i", 0.2844, 0.3285, 0.7652], ["H", "2i", 0.423, 0.8132, 0.7127], ["H", "2i", 0.3376, 0.332, 0.637], ["H", "2i", 0.4436, 0.6842, 0.0666], ["H", "2i", 0.3947, 0.121, 0.8929], ["H", "2i", 0.4306, 0.0905, 0.6392], ["H", "2i", 0.4223, 0.1, 0.7645], ["C", "2i", 0.0365, 0.1957, 0.0994], ["C", "2i", 0.0156, 0.7893, 0.7749], ["C", "2i", 0.0866, 0.764, 0.6494], ["C", "2i", 0.1142, 0.7748, 0.9629], ["C", "2i", 0.1601, 0.7575, 0.8378], ["C", "2i", 0.2161, 0.7364, 0.7135], ["C", "2i", 0.2774, 0.7486, 0.4224], ["C", "2i", 0.3221, 0.7206, 0.2991], ["C", "2i", 0.3602, 0.6985, 0.1737], ["C", "2i", 0.4816, 0.7669, 0.3611], ["C", "2i", 0.4486, 0.2697, 0.8894], ["C", "2i", 0.5121, 0.752, 0.2358], ["O", "2i", 0.1721, 0.5902, 0.4348], ["O", "2i", 0.1703, 0.173, 0.3495], ["O", "2i", 0.2107, 0.8934, 0.4602], ["O", "2i", 0.2326, 0.7202, 0.5948]], "relaxed_in": "r²SCAN+rVV10", "starting_structure": "a measured one from the Crystallography Open Database"}, "ground_state": {"method": "r²SCAN+rVV10", "program": "dft", "energy_above_hull_meV_per_atom": 56, "magnetic_order": "none"}, "notes_on_the_results": {"notes": ["By Löwdin's projections, O1's p orbital along the axis of Vzz holds 1.82 electrons, and the two across it 1.51 each on average; O2's p orbital along the axis of Vzz holds 1.76 electrons, and the two across it 1.52 each on average; O3's p orbital along the axis of Vzz holds 1.78 electrons, and the two across it 1.52 each on average. These counts move charge from anions to cations, so they compare only between sites with like neighbours, and to about 0.03 electron. In our tests such counts followed large changes of a gradient, but not always those of about 10%.", "Where the asymmetry is near 1, Vzz's sign and axis say little.", "The remaining notes are on the crystal's structure and ground state.", "The crystal's relaxation moved far from the starting structure.", "Its volume ends 9% smaller than in the measured structure from which it began. The calculation leaves out thermal and zero-point expansion."]}, "run_times": {"this_property": ["r²SCAN+rVV10 single point with electric field gradients (78 atoms, 64 k-points): 30 s on 16 vCPUs (AMD EPYC).", "r²SCAN+rVV10 single point (78 atoms, 64 k-points): 53 s on 16 vCPUs (AMD EPYC).", "Together these used 22 vCPU-minutes."]}}